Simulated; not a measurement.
{"material": "Cr(110) on Ta₂C(01−11) (anti-CdI₂ structure)", "family": "metal films on conducting carbides and nitrides", "design": {"metal": "Cr(110)", "substrate": "Ta2C(01-11)"}, "interface": "Cr(110) on Ta₂C(01−11) (anti-CdI₂ structure)", "metal_structure": "bcc", "model": "A clean film on a clean face, at 0 K. It is strained to a common cell with at least six of its atoms to a layer, and never to a smaller one or a multiple of that, even where the two lattices match, so it usually meets the face at many different sites. The work of adhesion is the work to part them, or twice the metal's surface energy if that is less. The contact angle follows from it by the Young–Dupré equation.", "method": "r²SCAN+rVV10 with PAW at 450 eV, in our DFT code. The learned potential PET-MAD searched for the face's reconstruction and the film's placing, and DFT relaxed the lowest that it found, with the ceramic's lower half held and the film's outer layers rigid. There is no dipole correction. Each material's crystal and surface energy, and an insulator's band edges, were calculated once beforehand, and aren't among this design's timed runs.", "check_against_measurements": {"summary": "The work of adhesion was compared with published wetting, mostly read at second hand (Samsonov 1980, Xiao 1996, Nicholas 1998, Frage 2002, and others). Nearly all is of liquid drops, whose works were divided by 0.78, the median ratio of the liquids' measured tensions to the calculated surface energies. Only six pairs on these crystals were scored, too few for a verdict. Changes between Ag, Cu, Co and Ni on TiN were 0.89 J/m² off, against 1.68 for predicting none. The one change of substrate was 2.7 J/m² off, against a single doubtful angle for Co on ZrN, so the least change is supported only for a change of metal. On TiN and TiC, Ag, Cu, Co and Sn came out 0.5 to 1.2 J/m² too high. Pairs that reacted in the laboratory or were disputed were left out, though some are allowed here, such as Co on TiC. The angle was not scored, and the height is unchecked. Those six are all on the rock salt structure. Two that were found later, Cu on Mo₂C and Ag on Ti₂SnC, were missed by 0.1 and 0.2 J/m². The second was calculated to wet fully, so its value is just twice silver's surface energy. The other structures are unchecked, as are films of Sb, Bi and compounds.", "properties": {"work of adhesion": {"bar": "missed, with an error in a change of 1.30 J/m² where at most 0.45 was allowed, on 4 independent changes where 8 were needed", "least_change_taken_as_resolved": "1.5 J/m²"}}}, "warnings": ["This method makes chromium far too magnetic, with 2.4 to 2.8 μB inside test films and a lattice constant of 2.945 Å in our DFT code, and 2.7 μB and 2.950 Å for the crystal in VASP, against a measured 0.62 μB and 2.884 Å (as quoted by Harris-Lee et al. 2021, arXiv:2103.02532). Held nonmagnetic, in cells of other strains, its surface energy was a quarter higher, and its work to part about 0.1 J/m² higher on three oxides and 1.0 higher on one nitride. So its values needn't be real chromium's.", "The pair was screened for reactions by a potential with no spin, which can miss this metal's."], "work_of_adhesion_J_per_m2": 3.93, "work_to_part_J_per_m2": 3.93, "work_to_part_before_sides_relax_J_per_m2": 4.18, "work_to_part_by_PET_MAD_J_per_m2": 4.63, "contact_angle_degrees": 75, "metal_surface_energy_J_per_m2": 3.13, "ceramic_surface_energy_mean_of_both_faces_J_per_m2": 3.0, "first_layer_above_highest_ceramic_atom_angstrom": 2.15, "first_layer_to_nearest_ceramic_atom": {"Cr–Ta": {"least_angstrom": 2.53, "mean_angstrom": 2.72}, "Cr–C": {"least_angstrom": 2.16, "mean_angstrom": 2.85}}, "in_the_top_angstrom_of_a_cell_of_the_bare_face": "1 C and 2 Ta", "area_angstrom2": 87.1, "film_principal_strains": [0.0156, -0.0007], "angle_as_laid_between_film_shortest_in_plane_bond_and_face_shortest_repeat_degrees": 38.8, "k_mesh": [4, 2, 1], "crystals": ["Ta₂C is indexed in P-3m1, with a = 3.103 Å, c = 4.933 Å, as DFT relaxed it. It started from the Crystallography Open Database's entry 8101059, which PET-MAD relaxed first."], "structure_relaxed_by_PET_MAD": {"cell_angstrom": [[-4.654, -5.617, 0.0], [10.86, -5.617, 0.0], [0.0, 0.0, 26.352]], "elements": ["Ta", "Ta", "Ta", "Ta", "Ta", "C", "C", "C", "C", "C", "Ta", "Ta", "Ta", "Ta", "Ta", "Ta", "Ta", "Ta", "Ta", "Ta", "C", "C", "C", "C", "C", "Ta", "Ta", "Ta", "Ta", "Ta", "Ta", "Ta", "Ta", "Ta", "Ta", "C", "C", "C", "C", "C", "Ta", "Ta", "Ta", "Ta", "Ta", "Ta", "Ta", "Ta", "Ta", "Ta", "C", "C", "C", "C", "C", "Ta", "Ta", "Ta", "Ta", "Ta", "Cr", "Cr", "Cr", "Cr", "Cr", "Cr", "Cr", "Cr", "Cr", "Cr", "Cr", "Cr", "Cr", "Cr", "Cr", "Cr", "Cr", "Cr", "Cr", "Cr", "Cr", "Cr", "Cr", "Cr", "Cr", "Cr", "Cr", "Cr", "Cr", "Cr", "Cr", "Cr", "Cr", "Cr", "Cr", "Cr", "Cr", "Cr", "Cr", "Cr", "Cr", "Cr", "Cr", "Cr", "Cr", "Cr", "Cr", "Cr", "Cr", "Cr", "Cr", "Cr", "Cr", "Cr", "Cr", "Cr"], "positions_angstrom": [[0.0, -4.563, 5.564], [3.103, -4.563, 5.564], [-3.102, -4.563, 5.564], [6.206, -4.563, 5.564], [4.655, -10.181, 5.564], [-1.551, -3.072, 5.5], [1.552, -3.072, 5.5], [6.206, -8.689, 5.5], [4.654, -3.072, 5.5], [3.103, -8.689, 5.5], [0.0, -1.592, 5.847], [-1.551, -7.21, 5.847], [7.757, -7.21, 5.847], [1.552, -7.21, 5.847], [4.654, -7.21, 5.847], [-1.552, -3.292, 7.819], [1.551, -3.292, 7.819], [6.205, -8.91, 7.819], [4.654, -3.292, 7.819], [3.102, -8.91, 7.819], [-0.0, -1.761, 7.987], [3.103, -1.761, 7.987], [7.757, -7.378, 7.987], [1.551, -7.378, 7.987], [4.654, -7.378, 7.987], [9.308, -5.849, 8.174], [-3.103, -5.849, 8.174], [6.206, -5.849, 8.174], [-0.0, -5.849, 8.174], [3.103, -5.849, 8.174], [-0.001, -2.011, 10.167], [3.109, -1.998, 10.18], [7.744, -7.646, 10.147], [1.552, -7.604, 10.175], [4.644, -7.625, 10.148], [9.298, -6.114, 10.359], [-3.1, -6.111, 10.384], [6.206, -6.102, 10.338], [0.005, -6.095, 10.385], [3.109, -6.088, 10.359], [-1.545, -4.597, 10.628], [1.551, -4.585, 10.602], [6.208, -10.23, 10.571], [4.659, -4.575, 10.49], [7.758, -4.576, 10.469], [9.188, -6.352, 12.533], [-3.114, -6.342, 12.59], [6.204, -6.286, 12.519], [0.044, -6.31, 12.605], [3.16, -6.266, 12.558], [-1.553, -4.733, 13.158], [1.587, -4.776, 13.113], [6.155, -10.486, 12.974], [4.717, -4.763, 12.678], [7.762, -4.771, 12.654], [0.024, -3.212, 12.803], [3.222, -3.24, 12.826], [7.677, -8.926, 12.792], [6.298, -3.254, 12.789], [4.651, -8.922, 12.747], [9.808, -12.645, 14.93], [6.058, -9.378, 14.944], [7.204, -13.41, 14.991], [1.812, -6.312, 14.844], [3.069, -10.339, 14.753], [9.04, -8.618, 14.873], [4.777, -5.312, 14.764], [10.824, -10.336, 14.881], [6.988, -7.052, 14.882], [8.136, -10.937, 14.948], [2.551, -3.968, 15.038], [3.827, -7.795, 14.881], [5.477, -11.786, 14.85], [0.78, -8.584, 15.049], [9.388, -10.634, 16.882], [5.398, -7.398, 16.791], [6.538, -11.422, 16.858], [12.223, -9.879, 16.901], [2.507, -8.261, 16.804], [8.329, -6.617, 16.787], [-0.422, -9.061, 16.867], [0.514, -6.607, 16.886], [7.412, -9.018, 16.849], [8.507, -13.043, 16.871], [3.415, -5.847, 16.83], [4.522, -9.841, 16.774], [10.301, -8.23, 16.835], [1.631, -10.658, 16.764], [9.944, -12.648, 18.769], [5.954, -9.438, 18.769], [7.062, -13.45, 18.769], [1.965, -6.228, 18.769], [3.073, -10.241, 18.769], [8.835, -8.636, 18.769], [4.846, -5.426, 18.769], [10.83, -10.241, 18.769], [6.841, -7.031, 18.769], [7.949, -11.043, 18.769], [2.851, -3.821, 18.769], [3.96, -7.833, 18.769], [5.068, -11.846, 18.769], [1.078, -8.636, 18.769], [9.39, -10.642, 20.852], [5.4, -7.432, 20.852], [6.508, -11.444, 20.852], [12.271, -9.84, 20.852], [2.519, -8.235, 20.852], [8.281, -6.63, 20.852], [-0.362, -9.037, 20.852], [0.524, -6.63, 20.852], [7.395, -9.037, 20.852], [8.503, -13.049, 20.852], [3.406, -5.827, 20.852], [4.514, -9.839, 20.852], [10.276, -8.235, 20.852], [1.632, -10.642, 20.852]]}, "structure_relaxed_by_DFT": {"cell_angstrom": [[-4.654, -5.617, 0.0], [10.86, -5.617, 0.0], [0.0, 0.0, 26.352]], "elements": ["Ta", "Ta", "Ta", "Ta", "Ta", "C", "C", "C", "C", "C", "Ta", "Ta", "Ta", "Ta", "Ta", "Ta", "Ta", "Ta", "Ta", "Ta", "C", "C", "C", "C", "C", "Ta", "Ta", "Ta", "Ta", "Ta", "Ta", "Ta", "Ta", "Ta", "Ta", "C", "C", "C", "C", "C", "Ta", "Ta", "Ta", "Ta", "Ta", "Ta", "Ta", "Ta", "Ta", "Ta", "C", "C", "C", "C", "C", "Ta", "Ta", "Ta", "Ta", "Ta", "Cr", "Cr", "Cr", "Cr", "Cr", "Cr", "Cr", "Cr", "Cr", "Cr", "Cr", "Cr", "Cr", "Cr", "Cr", "Cr", "Cr", "Cr", "Cr", "Cr", "Cr", "Cr", "Cr", "Cr", "Cr", "Cr", "Cr", "Cr", "Cr", "Cr", "Cr", "Cr", "Cr", "Cr", "Cr", "Cr", "Cr", "Cr", "Cr", "Cr", "Cr", "Cr", "Cr", "Cr", "Cr", "Cr", "Cr", "Cr", "Cr", "Cr", "Cr", "Cr", "Cr", "Cr", "Cr", "Cr"], "positions_angstrom": [[0.0, -4.563, 5.564], [3.103, -4.563, 5.564], [-3.102, -4.563, 5.564], [6.206, -4.563, 5.564], [4.655, -10.181, 5.564], [-1.551, -3.072, 5.5], [1.552, -3.072, 5.5], [6.206, -8.689, 5.5], [4.654, -3.072, 5.5], [3.103, -8.689, 5.5], [0.0, -1.592, 5.847], [-1.551, -7.21, 5.847], [7.757, -7.21, 5.847], [1.552, -7.21, 5.847], [4.654, -7.21, 5.847], [-1.552, -3.292, 7.819], [1.551, -3.292, 7.819], [6.205, -8.91, 7.819], [4.654, -3.292, 7.819], [3.102, -8.91, 7.819], [0.0, -1.761, 7.987], [3.103, -1.761, 7.987], [7.757, -7.378, 7.987], [1.551, -7.378, 7.987], [4.654, -7.378, 7.987], [9.308, -5.849, 8.174], [-3.103, -5.849, 8.174], [6.206, -5.849, 8.174], [0.0, -5.849, 8.174], [3.103, -5.849, 8.174], [-0.009, -2.001, 10.163], [3.106, -1.992, 10.177], [7.743, -7.626, 10.147], [1.557, -7.592, 10.163], [4.653, -7.606, 10.138], [9.298, -6.094, 10.354], [-3.108, -6.098, 10.371], [6.205, -6.076, 10.334], [0.0, -6.079, 10.369], [3.112, -6.065, 10.347], [-1.557, -4.578, 10.538], [1.542, -4.56, 10.532], [6.204, -10.207, 10.543], [4.657, -4.55, 10.497], [7.759, -4.555, 10.477], [9.207, -6.316, 12.515], [-3.107, -6.317, 12.561], [6.202, -6.251, 12.486], [0.038, -6.256, 12.571], [3.142, -6.231, 12.517], [-1.571, -4.775, 12.867], [1.574, -4.762, 12.869], [6.163, -10.45, 12.898], [4.697, -4.726, 12.706], [7.754, -4.734, 12.685], [-0.019, -3.228, 12.79], [3.141, -3.226, 12.847], [7.706, -8.921, 12.784], [6.26, -3.222, 12.786], [4.667, -8.887, 12.727], [9.874, -12.614, 15.052], [6.06, -9.365, 15.041], [7.223, -13.386, 15.08], [1.86, -6.219, 14.97], [3.087, -10.246, 14.842], [9.028, -8.484, 15.047], [4.822, -5.298, 14.839], [10.866, -10.218, 15.116], [6.927, -7.029, 15.006], [8.1, -10.881, 15.097], [2.79, -3.84, 15.286], [3.878, -7.752, 14.988], [5.353, -11.756, 15.026], [0.961, -8.519, 15.209], [9.434, -10.559, 17.156], [5.427, -7.36, 17.082], [6.583, -11.356, 17.141], [12.273, -9.801, 17.186], [2.537, -8.19, 17.113], [8.344, -6.539, 17.089], [-0.358, -9.001, 17.174], [0.526, -6.568, 17.169], [7.455, -8.945, 17.14], [8.533, -12.974, 17.173], [3.423, -5.81, 17.133], [4.55, -9.772, 17.086], [10.341, -8.148, 17.148], [1.656, -10.597, 17.083], [9.975, -12.585, 19.218], [5.986, -9.375, 19.218], [7.094, -13.388, 19.218], [1.996, -6.166, 19.218], [3.104, -10.178, 19.218], [8.867, -8.573, 19.218], [4.877, -5.363, 19.218], [10.862, -10.178, 19.218], [6.872, -6.968, 19.218], [7.98, -10.98, 19.218], [2.883, -3.758, 19.218], [3.991, -7.77, 19.218], [5.099, -11.783, 19.218], [1.11, -8.573, 19.218], [9.421, -10.579, 21.3], [5.432, -7.369, 21.3], [6.54, -11.382, 21.3], [12.302, -9.777, 21.3], [2.55, -8.172, 21.3], [8.313, -6.567, 21.3], [-0.331, -8.974, 21.3], [0.556, -6.567, 21.3], [7.426, -8.974, 21.3], [8.534, -12.986, 21.3], [3.437, -5.764, 21.3], [4.545, -9.776, 21.3], [10.307, -8.172, 21.3], [1.664, -10.579, 21.3]]}, "run_times": ["search of a film's placings with PET-MAD (116 atoms): 75 s on 16 vCPUs (AMD EPYC).", "r²SCAN+rVV10 relaxation of a slab in our DFT code (116 atoms): 775 s on 60 vCPUs (AMD EPYC).", "r²SCAN+rVV10 relaxation of a slab in our DFT code, 5 runs (56 to 60 atoms): 29 to 362 s each on 16 vCPUs (AMD EPYC)."]}